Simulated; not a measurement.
{"formula": "AgHg2AlSe4", "space_group": "I-42m", "property": "Seebeck coefficient against doping and temperature", "of": {"carriers": "holes"}, "method": {"name": "Boltzmann equation at a constant relaxation time, on HSE06's bands with spin–orbit coupling, as our own script fitted them to its levels and r²SCAN's", "program": "The DFT code and BoltzTraP2 26.3.1", "known_error": "In our tests on 16 doped crystals with gaps under 1 eV in r²SCAN, it missed 66 measured coefficients by 20 μV/K in the median, and nine in ten by under 70."}, "notes": ["BoltzTraP2 interpolated the bands from 211 k-points that symmetry leaves distinct, and misses further points near the edges by about 2 meV.", "Each mass is that of one parabolic band with as many holes and the same conductivity or Seebeck coefficient. Those are of the holes alone, and count the undoped crystal's own among them.", "The values without an axis are for grains of all orientations side by side.", "While one sign of carrier conducts, the coefficient depends on how the relaxation time changes with energy, and not on its length. The second set of values has scattering in proportion to the density of states, which in doped crystals missed measurements by more, nearly always falling short, and sometimes had the wrong sign.", "Doping only moves the Fermi level in the static crystal's bands, which is crude at 10²¹ per cm³. Phonon drag and polarons are left out, and whether the crystal can be so doped or so heated isn't calculated.", "The remaining notes are on the crystal's structure and ground state.", "r²SCAN+rVV10 puts Cu's and Ag's filled d levels too high, so such a compound's gap is typically 0.6 to 1.1 eV too narrow, and can close."], "caution": "Some of these results are doubtful; see the notes after them.", "values": {"net_doping_per_cm3": [1e+18, 1e+19, 1e+20, 1e+21], "seebeck_coefficient_microvolt_per_K": {"300 K": [563, 368, 188, 78], "600 K": [684, 486, 294, 134], "900 K": [580, 546, 352, 171]}, "seebeck_coefficient_with_scattering_by_density_of_states_microvolt_per_K": {"300 K": [476, 283, 118, 13], "600 K": [579, 392, 203, 60], "900 K": [-557, 317, 267, 107]}, "seebeck_coefficient_by_axis_microvolt_per_K": {"a": {"300 K": [568, 372, 189, 80], "600 K": [686, 488, 296, 136], "900 K": [569, 548, 355, 173]}, "c": {"300 K": [556, 361, 188, 76], "600 K": [681, 484, 292, 129], "900 K": [600, 543, 348, 166]}}, "conductivity_over_relaxation_time_1e18_per_ohm_m_s": {"300 K": [0.028, 0.28, 2.7, 23], "600 K": [0.025, 0.24, 2.4, 21], "900 K": [0.024, 0.21, 2.1, 18]}, "conductivity_over_relaxation_time_by_axis_1e18_per_ohm_m_s": {"a": {"300 K": [0.026, 0.26, 2.6, 22], "600 K": [0.023, 0.23, 2.3, 20], "900 K": [0.023, 0.2, 1.9, 17]}, "c": {"300 K": [0.033, 0.32, 3.1, 27], "600 K": [0.028, 0.28, 2.7, 23], "900 K": [0.026, 0.23, 2.3, 20]}}, "undoped_seebeck_coefficient_microvolt_per_K": {"600 K": -620, "900 K": -409}, "undoped_seebeck_coefficient_with_scattering_by_density_of_states_microvolt_per_K": {"600 K": -736, "900 K": -467}, "undoped_seebeck_coefficient_by_axis_microvolt_per_K": {"a": {"600 K": -635, "900 K": -418}, "c": {"600 K": -587, "900 K": -389}}, "undoped_conductivity_over_relaxation_time_1e18_per_ohm_m_s": {"600 K": 0.00069, "900 K": 0.027}, "undoped_conductivity_over_relaxation_time_by_axis_1e18_per_ohm_m_s": {"a": {"600 K": 0.00071, "900 K": 0.027}, "c": {"600 K": 0.00066, "900 K": 0.026}}, "undoped_carriers_of_each_sign_per_cm3": {"600 K": 2500000000000000.0, "900 K": 1.1e+17}, "fermi_level_below_the_valence_band_top_eV": {"300 K": [-0.1, -0.03, 0.04, 0.17], "600 K": [-0.26, -0.14, -0.02, 0.15], "900 K": [-0.46, -0.29, -0.1, 0.11]}, "conductivity_mass_in_electron_masses": {"300 K": [1.0, 1.0, 1.0, 1.2], "600 K": [1.1, 1.1, 1.2, 1.4], "900 K": [1.3, 1.4, 1.4, 1.5]}, "seebeck_mass_in_electron_masses": {"300 K": [1.7, 1.7, 1.9, 2.7], "600 K": [2.2, 2.2, 2.3, 2.6], "900 K": [2.4, 2.4, 2.4, 2.5]}, "highest_power_factor_over_relaxation_time_1e10_W_per_m_K2_s": {"300 K": 14, "600 K": 37, "900 K": 53}, "doping_at_that_power_factor_per_cm3": {"300 K": 1e+21, "600 K": 9e+20, "900 K": 1e+21}, "seebeck_coefficient_at_that_power_factor_microvolt_per_K": {"300 K": 78, "600 K": 138, "900 K": 171}, "with_a_coefficient_of_at_least_100_microvolt_per_K": {"highest_power_factor_over_relaxation_time_1e10_W_per_m_K2_s": {"300 K": 13}, "doping_at_that_power_factor_per_cm3": {"300 K": 5e+20}, "seebeck_coefficient_at_that_power_factor_microvolt_per_K": {"300 K": 101}}, "gap_of_these_bands_eV": 0.93}, "structure": {"cell": {"a": 6.065, "c": 11.549}, "sites": [["Ag", "2a", 0, 0, 0], ["Hg", "4d", 0, 0.5, 0.25], ["Al", "2b", 0, 0, 0.5], ["Se", "8i", 0.233, 0.233, 0.3857]], "relaxed_in": "r²SCAN+rVV10", "starting_structure": "a calculated one from the Alexandria database"}, "ground_state": {"method": "r²SCAN+rVV10", "program": "dft", "energy_above_hull_meV_per_atom": 17, "magnetic_order": "none"}, "notes_on_the_results": {"notes": ["The bands are r²SCAN's, corrected by a fit to HSE06's own levels at 36 k-points. Near the edges the fit misses a point that is left out of it by about 5 meV, on average.", "The bands have a gap of 0.93 eV, against a gap of 0.41 eV in r²SCAN with spin–orbit coupling. HSE06 was made self-consistent on a thin k-mesh, which can widen a narrow gap by about 0.05 eV.", "Within 0.3 eV of their top, the valence bands have maxima at Γ (one valley), at Γ (one valley, 0.04 eV lower), at a point near k = (0.53, 0, 0) (4 valleys, with one spin, 0.19 eV lower) and at a point near k = (0.53, 0, 0) (4 valleys, with one spin, 0.22 eV lower). Here k is in the reciprocal axes of the conventional cell. Valleys with a barrier of under 15 meV between them count as one. Where the coupling parts the spins, a valley that is named for a point may lie beside it.", "The undoped crystal's own electrons and holes change the coefficient by 10 μV/K or more up to 10¹⁸ per cm³ at 900 K, and the second set's often at heavier doping and lower temperature too. Those values hang on the gap, and on giving electrons and holes the same relaxation time.", "The undoped values hang on the gap, and the coefficient above all on the assumption that electrons and holes have the same relaxation time. At 600 K they hold only for a perfect crystal, since a real one's defects can outnumber so few carriers. At 600 K the coefficient can be tens of μV/K off, since the sums count no state over 18 kT from the Fermi level. At 300 K the gap is too wide for the sums to give them.", "The highest power factor is sought among the dopings of 10¹⁷ to 10²¹ per cm³ that give the coefficient the carriers' own sign, and leave the Fermi level within 0.5 eV of the gap. At 300 and 900 K it is still rising at one of those limits. At 300 K its coefficient is under 100 μV/K in size, so the carriers' own conduction of heat would leave a poor thermoelectric."]}, "run_times": {"this_property": ["r²SCAN single point, 2 runs (8 atoms): 12 s (75 k-points) and 18 s (200 k-points) on 4 vCPUs (AMD EPYC).", "r²SCAN single point with band energies, 4 runs (8 atoms, 5×5×5 k-mesh): from 13 s (bands at 3 k-points) to 31 s (bands at 70 k-points) on 4 vCPUs (AMD EPYC), summing to 72 s.", "r²SCAN+SOC single point with band energies, 7 runs (8 atoms, 5×5×5 k-mesh): from 13 s (bands at 5 k-points) to 49 s (bands at 112 k-points) on 16 vCPUs (AMD EPYC), summing to 2.9 min.", "r²SCAN+SOC single point with band energies (8 atoms, 5×5×5 k-mesh, bands at 2 k-points): 30 s on 4 vCPUs (AMD EPYC).", "Gaussian-process model of a hybrid's correction to the bands, 3 runs: 2 s each on 4 vCPUs (AMD EPYC), summing to 6 s.", "HSE06+SOC single point with band energies, 2 runs (8 atoms, 16 k-points, light settings): 3.5 min (bands at 13 k-points) and 5.0 min (bands at 18 k-points) on 16 vCPUs (AMD EPYC).", "BoltzTraP2, band interpolation and Boltzmann transport (8 atoms, 10 bands, 211 irreducible k-points): 13 s on 4 vCPUs (AMD EPYC).", "BoltzTraP2, band interpolation and search for valleys (8 atoms, 10 bands, 211 irreducible k-points): 15 s on 4 vCPUs (AMD EPYC).", "Together these used 3.2 vCPU-hours."]}}